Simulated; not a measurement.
{"series": "Sc in place of Pt at the dislocations of Pt", "what_changes": "the dislocation", "about": "These values are gathered from the members' own records, and the series may have further members that aren't given here. A pair of members is compared in the methods that have both. The methods disagree on it if two put it in opposite orders, each by more than any stated margin, and it's otherwise too close to tell if one is within that margin. Signs are counted likewise. A percentage is null where the mean size is within the margin. Agreement between methods doesn't show that they're right.", "quantities": [{"quantity": "the binding energy at the best place found, in eV (positive for attraction)", "methods_and_checks": ["Plane-wave PAW DFT, on periodic arrays of dislocations 1 to 4 nm apart. PBEsol relaxed the structures, or RPBE those of Fe, Co and Ni, and the other methods are single points. This kind of calculation narrowly missed its check against measurements. r²SCAN gave 9 of 13 bindings within a factor of 1.5 (median error 18%), while H in Al, N in Fe, O in Ta and Ag in Al were 36 to 70% too weak. Differences between like cases had 13 of 16 signs right, but a median error of 53%, where 50% was allowed. That covers only the hosts Al, Fe, Ni, Cu, Ag, Ta and W."], "members": [{"member": "1/2⟨110⟩ edge dislocation"}, {"member": "1/2⟨110⟩ 60° dislocation", "r²SCAN": 0.15, "RPBE": 0.16}]}]}